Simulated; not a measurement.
{"material": "amorphous Ge₂₃Se₆₈Te₉", "family": "infrared chalcogenide glasses", "design": {"base": "Se", "second": "Te", "second_percent": 9, "third": "Ge", "third_percent": 23, "fourth": null, "fourth_percent": 0}, "nominal_atomic_percent": {"Ge": 23.0, "Se": 68.0, "Te": 9.0}, "method": "A learned potential (a NEP) cooled 6 melts of about 100 atoms (starting temperature 1200 K) at 0.7 K/ps, under 0.3 GPa, and another, PET-MAD, annealed them. r²SCAN+rVV10 then relaxed each glass's atoms and volume at 0 K. The melts were cooled under a load, which was chosen to bring six trial glasses near their measured densities. So fast a quench leaves more disorder than a real glass has, and the composition may really crystallise or unmix. VASP then calculated the cells in r²SCAN+rVV10 at one k-point, without spin. A cell counts as relaxed if no force is over 0.15 eV/Å. A learned potential proposes how the ions follow a strain or a field, and directions in which it slides are pinned. That can leave one cell's modulus a fifth too high. The moduli are Voigt's averages, an upper bound. Neighbours are counted within 0.4 Å of the sum of their covalent radii but not across four-membered rings, and their means are over the atoms. The mean bond length averages each kind of bond's median. The formation energy is from the elements' crystals and molecules, whose runs had their own cutoff and k-meshes, with no correction. The electrons' responses are plain r²SCAN's. The spectrum is of independent electrons on a finer mesh, with the empty bands raised by HSE06's shift. Tauc's line is fitted where α is 100,000 to 400,000 per cm. The index is at 1550 nm, from that spectrum alone. The index leaves out the defects' absorption, below the Tauc gap or under 0.25 eV in r²SCAN. A nearly gapless cell's index can be a fifth from the others'.", "check_against_measurements": {"summary": "Against measurements on chalcogenide films and glasses, this method's mean error, and its root-mean-square error in a change, were: density 3% low and 4% (32 cases, and 1 with no value); Young's modulus 14% low and 20% (32 cases); index 7% high and 11% (18 cases); dielectric constant κ 4% high and 24% (8 cases, and 2 with no value); Tauc gap 22% low and 29% (27 cases). Over amorphous materials of all sorts, they were 1% high and 2% for 50 bond lengths, and 1% high and 13% for 53 coordination numbers. Between like materials the Tauc gap did no better than predicting no change. There were too few cases to judge dielectric constant κ. No formation energy or thermal conductivity was compared.", "properties": {"density": {"bar": "met", "least_change_taken_as_resolved": "10%"}, "Young's modulus": {"bar": "missed, with an error in a change of 20%, against a bar of 13% and 44% for predicting no change", "least_change_taken_as_resolved": "22%"}, "refractive index": {"bar": "missed, with an error in a change of 11%, against a bar of 3.5% and 22% for predicting no change", "least_change_taken_as_resolved": "13%"}, "mean bond length": {"bar": "missed, with an error in a change of 2.7% among films, against a bar of 2% and 22% for predicting no change", "least_change_taken_as_resolved": "4%"}, "mean coordination number": {"bar": "missed, with an error in a change of 13% (15% among films), against a bar of 10% and 69% for predicting no change", "least_change_taken_as_resolved": "17%"}}, "failed": {"Tauc gap, between like materials": "an error in a change of 29%, against a bar of 9% and 24% for predicting no change"}}, "remarks": ["Tauc's line is fitted to the cells' mean r²SCAN spectrum of independent electrons, raised by that much, where α is 100,000 to 400,000 cm⁻¹."], "density_g_per_cm3": {"mean": 4.321, "standard_error": 0.022, "cells": 6}, "youngs_modulus_gpa": {"mean": 13.991, "standard_error": 0.91, "cells": 6}, "refractive_index": {"mean": 2.557, "standard_error": 0.022, "cells": 4}, "static_dielectric_constant": {"mean": 8.428, "standard_error": 0.189, "cells": 4}, "tauc_gap_ev": {"mean": 1.578, "standard_error": 0.066, "cells": 4}, "mean_coordination": {"mean": 2.46, "standard_error": 0.0, "cells": 6}, "mean_bond_length_angstrom": {"mean": 2.406, "standard_error": 0.001, "cells": 6}, "formation_energy_ev_per_atom": {"mean": -0.121, "standard_error": 0.001, "cells": 6}, "reuss_lower_bound_on_youngs_modulus_gpa": 12.438, "neighbours": {"Ge": {"Se": {"number": 3.92, "median_distance_angstrom": 2.383}, "Te": {"number": 0.072, "median_distance_angstrom": 2.601}}, "Se": {"Ge": {"number": 1.326, "median_distance_angstrom": 2.383}, "Se": {"number": 0.451, "median_distance_angstrom": 2.359}, "Te": {"number": 0.218, "median_distance_angstrom": 2.547}}, "Te": {"Ge": {"number": 0.185, "median_distance_angstrom": 2.601}, "Se": {"number": 1.648, "median_distance_angstrom": 2.547}, "Te": {"number": 0.222, "median_distance_angstrom": 2.755}}}, "spectrum": {"note": "Near and below the gap it includes the defect states that so fast a quench leaves.", "photon_energy_ev": [0.6, 1.1, 1.6, 2.1, 2.6, 3.1, 3.6, 4.1, 4.6], "epsilon_2": [0.0, 0.0, 0.239, 1.437, 3.515, 5.472, 6.539, 6.216, 6.02]}, "notes_on_the_results": {"remarks": ["HSE06's highest filled and lowest empty levels at Γ, which may be a defect's, lie 1.90, 1.64, 1.35, 1.44 eV apart in the cells. It puts the six levels on each side of the gap 0.58 eV further apart, on average, than r²SCAN does.", "The cells' own indices are 2.536, 2.533, 2.622, 2.538, and those cells' mean density is 4.297 g/cm³."]}, "run_times": ["melt and quench on a learned NEP in LAMMPS, and an anneal on PET-MAD-S 1.6, 6 runs (100 atoms): 855 to 1,400 s each on 4 vCPUs (AMD EPYC).", "r²SCAN+rVV10 relaxation in VASP, 6 runs (100 atoms): 320 to 1,471 s each on 16 vCPUs (AMD EPYC, Intel Xeon).", "r²SCAN response to a field in VASP, 4 runs (100 atoms): 1,056 to 2,818 s each on 16 vCPUs (AMD EPYC, Intel Xeon).", "r²SCAN+rVV10 force constants in VASP, 4 runs (100 atoms): 448 to 654 s each on 16 vCPUs (AMD EPYC).", "r²SCAN+rVV10 elastic constants in VASP, 6 runs (100 atoms): 786 to 1,167 s each on 16 vCPUs (AMD EPYC).", "HSE06 levels in VASP, 4 runs (100 atoms): 149 to 226 s each on 16 vCPUs (AMD EPYC).", "r²SCAN optical spectrum in VASP, 4 runs (100 atoms): 442 to 784 s each on 16 vCPUs (AMD EPYC)."]}